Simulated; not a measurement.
{"formula": "Ba2LaNbO6", "space_group": "C2/m", "property": "point defect", "of": {"defect": "Ti on Nb's site"}, "method": {"name": "HSE06 supercell at one k-point, with the atoms held where r²SCAN left them after a search in PBEsol, and corrected for its size", "program": "VASP 6.6.1, with our DFT code for the band gap and the permittivities, and pydefect 0.10.1 for the correction", "known_error": "Only two deep acceptors' levels were checked, which were 0.06 and 0.13 eV deeper than measured; it binds localised holes less deeply than our study in r²SCAN, by up to 2 eV in the widest gaps."}, "notes": ["Charges from +3 to −1 were calculated, in a supercell of 60 atoms whose images lie 10.5 Å apart. There, at one mean-value k-point, away from Γ, VASP relaxed 17 defect structures with PBEsol, and then, with r²SCAN, the best at each charge that the defect held. A relaxation stops, often at its first step in the second functional, once it is predicted to gain under 4 meV more in the first or 8 meV in the second, and that gain is counted. One that runs out of steps may have up to 50 meV left. The size correction (after Kumagai and Oba) uses a static permittivity of 35 to 61 by axis.", "VASP then ran HSE06 on five of the defect's structures and on the perfect cell, with the atoms held. Those are the states that were stable in r²SCAN or might become so, with any other spin that lay lowest in PBEsol but that neither of the two could hold, and the hybrid hasn't tested any other charge. The valence-band top is the perfect cell's highest level, moved by r²SCAN's step from its k-point to the true top, and the gap of 4.6 eV is HSE06's by our DFT code.", "This Ti has no valence electron left to give once the defect's charge is −1, so at +1 the further holes are on the host's atoms. Only the nearest neighbours are listed, so longer bonds may be left out.", "In such a compound of Nb, HSE06's gap may be too wide as well as too narrow, and the levels' depths err with it.", "The remaining notes are on the crystal's structure and ground state.", "In a wide-gap oxide of Ti, V, Nb, Ta, Mo or W, the gap in r²SCAN is typically 0 to 15% below the measured edge of absorption, by our tests."], "caution": "Some of these results are doubtful; see the notes after them.", "structure": {"cell": {"a": 10.529, "b": 6.092, "c": 6.171, "beta": 125.13}, "sites": [["Ba", "4i", 0.2478, 0, 0.7407], ["La", "2a", 0, 0, 0], ["Nb", "2d", 0, 0.5, 0.5], ["O", "4i", 0.2738, 0, 0.2012], ["O", "8j", 0.0402, 0.2687, 0.3152]], "relaxed_in": "r²SCAN", "starting_structure": "a measured one from the Crystallography Open Database"}, "values": {"host_band_gap_eV": 4.58, "stable_charges": null, "transition_levels": [{"charges": "+1/-1", "above_valence_band_eV": null, "below_conduction_band_eV": null}]}, "ground_state": {"method": "r²SCAN", "program": "our DFT code", "energy_above_hull_meV_per_atom": 0, "magnetic_order": "none"}, "notes_on_the_results": {"notes": ["The study in r²SCAN has these doubts. At a charge of +1, but for the move of the valence-band top to HSE06's, holes are bound hardly more deeply than in the perfect crystal, if at all, and may lie on the host. So that charge isn't counted. The charge 0 misses being stable by 0.12 eV. But its hole is taken to move with the valence-band top from r²SCAN to HSE06, which adds 0.72 eV, while those at +1 aren't, in much the same structure. So it may be stable, and its energy and levels aren't settled. Whether a charge more positive than 0 is stable isn't known, since that turns on an energy that this method can't give. The hybrid ran only on its structures, so a level beside a charge of +1 isn't settled here either.", "A charge of +2 isn't counted, since its last carriers may belong to the host, and stay near the defect only in so small a cell. But it may be a real state of the defect.", "As the Fermi level rises through the gap, the defect's charge seems to go from +2 to +1, then −1. (+2/+1) isn't settled, and came out 0.03 eV above the valence-band top and 4.55 eV below the conduction-band bottom. (+1/−1) isn't settled, and came out 1.31 eV above the valence-band top and 3.27 eV below the conduction-band bottom. It takes more than one electron at once (negative U), and there the charge 0 lies 0.33 eV higher.", "Counting from the valence-band top, the study from r²SCAN's energies, in the same gap, has (+1/−1) at 1.23 eV. Not all of that study's levels are settled.", "At a charge of −1, it has 6 O at 2.00 Å, where Nb had 6 O at 2.01 Å. At a charge of +1, it has 6 O at 1.84 to 2.14 Å, where Nb had 6 O at 2.01 Å, and one O atom has moved 1.0 Å off its site, and two O have formed a bond of 1.51 Å. At a charge of +2, with one unpaired electron and 40% of the atoms' spin on one O, it has 6 O at 1.83 to 2.14 Å, where Nb had 6 O at 2.01 Å, and one O atom has moved 1.0 Å off its site, and two O have formed a bond of 1.48 Å.", "At a charge of +2, HSE06 leaves a force of 2.1 eV/Å, net of any in the perfect cell, on an atom, so that state might gain up to some tenths of an eV by relaxing.", "Where Ti has a partly filled d or f shell, its levels are less sure, since its structures and spins come from semilocal functionals, and a hybrid too can misplace such a shell. That near the valence-band top, and at so high a charge, (+2/+1) may not lie in the gap at all, given the error of the correction for the cell's size."]}, "run_times": {"this_property": ["Our DFT code, r²SCAN single point (10 atoms, 60 k-points): 10 s on 4 vCPUs (Intel Xeon).", "Our DFT code, HSE06 single point with band energies (10 atoms, 3×3×3 k-mesh, bands at 6 k-points): 24 s on 16 vCPUs (AMD EPYC).", "Our DFT code, r²SCAN single point with band energies (10 atoms, 5×5×5 k-mesh, bands at 4 k-points): 19 s on 4 vCPUs (Intel Xeon).", "Our DFT code, r²SCAN DFPT Γ-point phonons, permittivity and Born charges with their ground state (10 atoms, 60 k-points, further k-points of its own for the field's response): 18 s on 16 vCPUs (AMD EPYC).", "pydefect, finite-size charge corrections, 24 runs: 2 to 3 s each on 4 vCPUs, summing to 52 s.", "Its runs, timed or not, include those on the perfect crystal, and the semilocal search for the defect's structures."]}}